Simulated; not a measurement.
{"material": "ZrNi on diamond(110)", "family": "contacts to diamond", "design": {"semiconductor": "diamond", "face": "(110)", "contact": "ZrNi", "termination": null}, "name": "ZrNi on diamond(110)", "semiconductor": "diamond", "semiconductor_face": "(110)", "contact": "ZrNi", "contact_structure": "relaxed from COD 2310219", "contact_space_group": "Cmcm", "spin": "none, so any magnetic order is left out", "terminating_element": null, "segregated_element": null, "method": "Periodic cells of alternating semiconductor and contact, each with two interfaces and its own orientation of the contact, which takes the strain. The learned potential PET-MAD chose each cell's endings and arrangement. Our DFT code then relaxed all but the semiconductor's middle in r²SCAN (PAW, 480 eV). A barrier joins r²SCAN's Fermi level to the bulk's HSE06 band edges through the electrostatic potential in that middle, with spin–orbit coupling in the valence edge. It and the interface energy are means of the cell's two interfaces. The interface energy is against the bulk semiconductor and the strained contact, whose strain energy is the learned potential's, at the chemical potentials given, which are in the middle of any range that is left free, and against the pure element for any added atoms. That with no reservoir has each cell at the potentials that favour it least, of those that the two crystals allow. A relaxation has settled once its forces are under 0.12 eV/Å and the next step promises under 0.03 eV, or once they are under 0.35 eV/Å and two steps have gained under 0.03 eV.", "check_against_measurements": {"summary": "This method failed its comparison with measurements on such contacts. Against published hole barriers of 38 contacts on bare or terminated diamond, it was 0.62 eV off (root mean square), and 0.31 eV too high on average. The difference between two contacts or terminations was 0.66 eV off, which ties with the 0.67 eV of predicting none. Compounds and interface energies are unchecked. That comparison came before terminated faces were made to keep their order, and a rerun of most of those cases was no better. The calculated gap is 5.30 eV, against a measured 5.47 (as quoted by Baumann and Nemanich, Journal of Applied Physics 83, 2072, 1998). So these values are this method's, and aren't known to be a real contact's.", "properties": {}}, "notes": ["every interface is clean and at 0 K; the search lets the outer 3 to 4 Å of each crystal mix, which for a reactive metal can take up most or all of the contact, as that may be only 11 Å thick", "the search is short and can miss the lowest arrangement, and the barriers have no image lowering or band bending", "the k-mesh is shifted to leave out the zone's centre, so states at a band's very edge aren't sampled; a negative barrier means that the Fermi level lies in the band, and its size is rough", "VASP supplied the band edges' small steps from the k-mesh to the true extrema, and the spin–orbit shift"], "electron_barrier_eV": 4.3, "hole_barrier_eV": 0.99, "hse06_band_gap_eV": 5.3, "interface_energy_J_per_m2": 3.16, "interface_energy_with_no_reservoir_J_per_m2": 3.16, "values_are": "means over the cells", "cells_without_a_result": 0, "barrier_standard_error_eV": 0.07, "barrier_standard_error_is": "from the 0.14 eV by which such a contact's cells usually scatter", "chemical_potentials_against_the_elements_eV": {"C": 0.0, "Zr": -0.46, "Ni": -0.46}, "cells": [{"contact_face": "(010)", "contact_strains_percent": [5.6, -3.5], "area_angstrom2": 53.8, "formula": "C144Ni24Zr24", "electron_barrier_eV": 4.16, "hole_barrier_eV": 1.13, "interface_energy_J_per_m2": 2.99, "k_mesh": [6, 4, 1], "largest_force_eV_per_angstrom": 0.245, "relaxation_settled": true, "thickest_mixed_layer_angstrom": 0.0, "contact_atoms": 48, "contact_atoms_over_3.6_angstrom_from_the_semiconductors": 32, "structure_from_the_learned_potential": {"lattice_angstrom": [[-5.035, 0.0, 0.0], [-2.518, -10.682, 0.0], [-1.308, 1.844, 30.025]], "species": ["Zr", "Zr", "Zr", "Zr", "Zr", "Zr", "Zr", "Zr", "Ni", "Ni", "Ni", "Ni", "C", "C", "C", "C", "C", "C", "C", "C", "C", "C", "C", "C", "C", "C", "C", "C", "C", "C", "C", "C", "C", "C", "C", "C", "C", "C", "C", "C", "C", "C", "C", "C", "C", "C", "C", "C", "C", "C", "C", "C", "C", "C", "C", "C", "C", "C", "C", "C", "C", "C", "C", "C", "C", "C", "C", "C", "C", "C", "C", "C", "C", "C", "C", "C", "C", "C", "C", "C", "C", "C", "C", "C", "C", "C", "C", "C", "C", "C", "C", "C", "C", "C", "C", "C", "C", "C", "C", "C", "C", "C", "C", "C", "C", "C", "C", "C", "C", "C", "C", "C", "C", "C", "C", "C", "C", "C", "C", "C", "C", "C", "C", "C", "C", "C", "C", "C", "C", "C", "C", "C", "C", "C", "C", "C", "C", "C", "C", "C", "C", "C", "C", "C", "C", "C", "C", "C", "C", "C", "C", "C", "C", "C", "C", "C", "Ni", "Ni", "Ni", "Ni", "Zr", "Zr", "Zr", "Zr", "Zr", "Zr", "Zr", "Zr", "Ni", "Ni", "Ni", "Ni", "Ni", "Ni", "Ni", "Ni", "Zr", "Zr", "Zr", "Zr", "Zr", "Zr", "Zr", "Zr", "Ni", "Ni", "Ni", "Ni", "Ni", "Ni", "Ni", "Ni"], "cartesian_positions_angstrom": [[-6.078, -8.076, -11.179], [-2.719, -5.318, -11.173], [-1.518, -0.018, -11.083], [-4.758, -2.691, -11.097], [-3.69, -8.095, -9.055], [-5.115, -5.253, -9.051], [-6.378, -10.541, -8.792], [-2.428, -2.799, -8.795], [-6.237, -7.703, -8.494], [-2.569, -5.639, -8.488], [-4.993, -2.645, -8.316], [-1.3, -0.026, -8.316], [-3.79, -1.729, -6.923], [-2.506, -0.932, -6.922], [-3.766, -8.938, -6.916], [-5.042, -4.403, -6.914], [-3.777, -5.252, -6.907], [-5.049, -0.887, -6.893], [-5.035, -8.101, -6.906], [-6.287, -8.918, -6.9], [-2.494, -8.093, -6.898], [-1.241, -1.771, -6.888], [-1.275, -5.258, -6.898], [-2.522, -4.436, -6.895], [-2.525, -7.11, -5.7], [-5.035, -7.114, -5.704], [-3.787, -6.238, -5.705], [-6.295, -6.24, -5.699], [-3.779, -2.655, -5.66], [-6.294, -9.827, -5.663], [-2.513, -0.005, -5.661], [-3.771, -9.814, -5.654], [-2.52, -3.521, -5.66], [-0.001, 0.0, -5.648], [-5.036, -3.534, -5.648], [-1.257, -2.669, -5.646], [-2.515, -8.007, -4.414], [-5.034, -8.006, -4.415], [-3.781, -5.344, -4.416], [-6.29, -8.897, -4.408], [-1.26, -5.343, -4.414], [-3.777, -8.896, -4.406], [-2.523, -4.452, -4.404], [-5.036, -4.45, -4.401], [-3.783, -1.774, -4.39], [-2.522, -0.891, -4.397], [-5.04, -0.887, -4.393], [-1.262, -1.776, -4.389], [0.0, 0.0, -3.147], [-1.259, -2.67, -3.147], [-2.518, -7.121, -3.147], [-3.777, -9.792, -3.147], [-2.518, 0.0, -3.147], [-3.777, -2.67, -3.147], [-5.036, -7.121, -3.147], [-6.294, -9.792, -3.147], [-5.036, -3.561, -3.147], [-6.294, -6.231, -3.147], [-2.518, -3.561, -3.147], [-3.777, -6.231, -3.147], [-6.294, -8.902, -1.888], [-5.036, -0.89, -1.888], [-1.259, -5.341, -1.888], [-2.518, -8.011, -1.888], [-3.777, -8.902, -1.888], [-2.518, -0.89, -1.888], [-3.777, -5.341, -1.888], [-5.036, -8.011, -1.888], [-3.777, -1.78, -1.888], [-5.036, -4.451, -1.888], [-1.259, -1.78, -1.888], [-2.518, -4.451, -1.888], [-5.036, -7.121, -0.629], [-6.294, -9.792, -0.629], [-5.036, -3.561, -0.629], [-6.294, -6.231, -0.629], [-2.518, -7.121, -0.629], [-3.777, -9.792, -0.629], [-2.518, -3.561, -0.629], [-3.777, -6.231, -0.629], [-2.518, 0.0, -0.629], [-3.777, -2.67, -0.629], [0.0, 0.0, -0.629], [-1.259, -2.67, -0.629], [-3.777, -5.341, 0.629], [-5.036, -8.011, 0.629], [-3.777, -1.78, 0.629], [-5.036, -4.451, 0.629], [-6.294, -5.341, 0.629], [-2.518, -8.011, 0.629], [-1.259, -1.78, 0.629], [-2.518, -4.451, 0.629], [-3.777, -8.902, 0.629], [-2.518, -0.89, 0.629], [-6.294, -8.902, 0.629], [-5.036, -0.89, 0.629], [-2.518, -3.561, 1.888], [-3.777, -6.231, 1.888], [-2.518, 0.0, 1.888], [-3.777, -2.67, 1.888], [-5.036, -3.561, 1.888], [-6.294, -6.231, 1.888], [0.0, 0.0, 1.888], [-1.259, -2.67, 1.888], [-2.518, -7.121, 1.888], [-3.777, -9.792, 1.888], [-5.036, -7.121, 1.888], [-6.294, -9.792, 1.888], [-1.259, -1.78, 3.147], [-2.518, -4.451, 3.147], [-3.777, -8.902, 3.147], [-2.518, -0.89, 3.147], [-3.777, -1.78, 3.147], [-5.036, -4.451, 3.147], [-6.294, -8.902, 3.147], [-5.036, -0.89, 3.147], [-1.259, -5.341, 3.147], [-2.518, -8.011, 3.147], [-3.777, -5.341, 3.147], [-5.036, -8.011, 3.147], [-6.3, -9.789, 4.39], [-7.556, -10.683, 4.39], [-5.043, -10.679, 4.397], [-3.781, -9.796, 4.397], [-3.786, -2.669, 4.409], [-2.518, -7.125, 4.41], [-5.046, -3.565, 4.42], [-3.774, -6.231, 4.417], [-5.031, -7.123, 4.41], [-1.271, -2.671, 4.409], [-2.53, -3.561, 4.414], [-6.294, -6.228, 4.414], [-6.305, -8.908, 5.651], [-3.785, -1.757, 5.662], [-5.039, -0.891, 5.647], [-2.525, -8.04, 5.659], [-5.04, -8.054, 5.666], [-2.531, -0.875, 5.665], [-1.271, -1.739, 5.667], [-3.78, -8.918, 5.667], [-3.776, -5.333, 5.704], [-5.037, -4.461, 5.706], [-6.302, -5.333, 5.706], [-2.529, -4.457, 5.703], [-5.061, -3.482, 6.905], [-5.043, -7.138, 6.902], [-7.551, -10.681, 6.894], [-6.319, -9.798, 6.898], [-6.29, -6.315, 6.905], [-3.788, -6.316, 6.909], [-1.27, -2.656, 6.904], [-3.794, -2.629, 6.926], [-2.526, -3.474, 6.911], [-2.524, -7.164, 6.921], [-5.06, -10.642, 6.934], [-3.78, -9.84, 6.932], [-2.573, -8.926, 8.322], [-3.746, -0.867, 8.324], [-4.994, -5.928, 8.492], [-1.323, -3.863, 8.502], [-1.185, -1.03, 8.8], [-5.136, -8.771, 8.806], [-3.87, -3.47, 9.067], [-2.449, -6.318, 9.063], [-3.526, -0.872, 11.09], [-2.81, -8.885, 11.102], [-4.846, -6.256, 11.18], [-1.488, -3.499, 11.186], [-4.022, -3.596, 11.798], [-1.014, -0.817, 11.679], [-5.326, -8.931, 11.68], [-2.314, -6.156, 11.797], [-2.516, -2.177, 13.358], [-6.949, -10.216, 13.31], [-3.83, -7.569, 13.359], [-5.688, -4.877, 13.358], [-3.173, -4.871, 13.949], [-5.034, -2.168, 13.899], [-4.433, -10.211, 13.897], [-6.349, -7.572, 13.902], [-2.523, -2.154, 16.129], [-6.957, -10.197, 16.133], [-3.837, -7.558, 16.131], [-5.697, -4.854, 16.081], [-3.18, -4.854, 16.672], [-5.042, -2.163, 16.673], [-4.441, -10.195, 16.722], [-6.355, -7.554, 16.676], [-1.522, -3.574, 18.237], [-3.549, -0.797, 18.35], [-2.821, -8.913, 18.354], [-4.85, -6.131, 18.234]]}, "structure_relaxed_in_r2scan": {"lattice_angstrom": [[-5.035, 0.0, 0.0], [-2.518, -10.682, 0.0], [-1.301, 1.833, 29.997]], "species": ["Zr", "Zr", "Zr", "Zr", "Zr", "Zr", "Zr", "Zr", "Ni", "Ni", "Ni", "Ni", "C", "C", "C", "C", "C", "C", "C", "C", "C", "C", "C", "C", "C", "C", "C", "C", "C", "C", "C", "C", "C", "C", "C", "C", "C", "C", "C", "C", "C", "C", "C", "C", "C", "C", "C", "C", "C", "C", "C", "C", "C", "C", "C", "C", "C", "C", "C", "C", "C", "C", "C", "C", "C", "C", "C", "C", "C", "C", "C", "C", "C", "C", "C", "C", "C", "C", "C", "C", "C", "C", "C", "C", "C", "C", "C", "C", "C", "C", "C", "C", "C", "C", "C", "C", "C", "C", "C", "C", "C", "C", "C", "C", "C", "C", "C", "C", "C", "C", "C", "C", "C", "C", "C", "C", "C", "C", "C", "C", "C", "C", "C", "C", "C", "C", "C", "C", "C", "C", "C", "C", "C", "C", "C", "C", "C", "C", "C", "C", "C", "C", "C", "C", "C", "C", "C", "C", "C", "C", "C", "C", "C", "C", "C", "C", "Ni", "Ni", "Ni", "Ni", "Zr", "Zr", "Zr", "Zr", "Zr", "Zr", "Zr", "Zr", "Ni", "Ni", "Ni", "Ni", "Ni", "Ni", "Ni", "Ni", "Zr", "Zr", "Zr", "Zr", "Zr", "Zr", "Zr", "Zr", "Ni", "Ni", "Ni", "Ni", "Ni", "Ni", "Ni", "Ni"], "cartesian_positions_angstrom": [[-6.113, -8.087, -11.175], [-2.669, -5.288, -11.171], [-1.502, 0.012, -11.076], [-4.762, -2.7, -11.076], [-3.7, -8.069, -9.023], [-5.093, -5.286, -9.02], [-6.439, -10.632, -8.779], [-2.355, -2.724, -8.779], [-6.266, -7.717, -8.491], [-2.528, -5.638, -8.488], [-4.886, -2.844, -8.336], [-1.391, 0.172, -8.337], [-3.79, -1.74, -6.944], [-2.486, -0.931, -6.943], [-3.772, -8.922, -6.906], [-5.021, -4.432, -6.903], [-3.761, -5.294, -6.871], [-5.051, -0.88, -6.896], [-5.033, -8.062, -6.873], [-6.285, -8.888, -6.903], [-2.49, -8.072, -6.865], [-1.226, -1.792, -6.896], [-1.267, -5.284, -6.863], [-2.508, -4.467, -6.899], [-2.515, -7.108, -5.684], [-5.023, -7.117, -5.684], [-3.777, -6.238, -5.679], [-6.282, -6.247, -5.682], [-3.772, -2.651, -5.671], [-6.278, -9.839, -5.678], [-2.503, -0.021, -5.669], [-3.771, -9.81, -5.658], [-2.515, -3.516, -5.673], [0.005, 0.003, -5.657], [-5.022, -3.543, -5.655], [-1.245, -2.673, -5.656], [-2.511, -8.014, -4.41], [-5.033, -8.014, -4.408], [-3.772, -5.335, -4.406], [-6.288, -8.906, -4.42], [-1.254, -5.341, -4.411], [-3.775, -8.901, -4.407], [-2.512, -4.449, -4.415], [-5.031, -4.45, -4.404], [-3.767, -1.771, -4.401], [-2.502, -0.899, -4.4], [-5.025, -0.888, -4.399], [-1.242, -1.78, -4.397], [0.0, 0.0, -3.147], [-1.259, -2.67, -3.147], [-2.518, -7.121, -3.147], [-3.777, -9.792, -3.147], [-2.518, 0.0, -3.147], [-3.777, -2.67, -3.147], [-5.036, -7.121, -3.147], [-6.294, -9.792, -3.147], [-5.036, -3.561, -3.147], [-6.294, -6.231, -3.147], [-2.518, -3.561, -3.147], [-3.777, -6.231, -3.147], [-6.294, -8.902, -1.888], [-5.036, -0.89, -1.888], [-1.259, -5.341, -1.888], [-2.518, -8.011, -1.888], [-3.777, -8.902, -1.888], [-2.518, -0.89, -1.888], [-3.777, -5.341, -1.888], [-5.036, -8.011, -1.888], [-3.777, -1.78, -1.888], [-5.036, -4.451, -1.888], [-1.259, -1.78, -1.888], [-2.518, -4.451, -1.888], [-5.036, -7.121, -0.629], [-6.294, -9.792, -0.629], [-5.036, -3.561, -0.629], [-6.294, -6.231, -0.629], [-2.518, -7.121, -0.629], [-3.777, -9.792, -0.629], [-2.518, -3.561, -0.629], [-3.777, -6.231, -0.629], [-2.518, 0.0, -0.629], [-3.777, -2.67, -0.629], [0.0, 0.0, -0.629], [-1.259, -2.67, -0.629], [-3.777, -5.341, 0.629], [-5.036, -8.011, 0.629], [-3.777, -1.78, 0.629], [-5.036, -4.451, 0.629], [-6.294, -5.341, 0.629], [-2.518, -8.011, 0.629], [-1.259, -1.78, 0.629], [-2.518, -4.451, 0.629], [-3.777, -8.902, 0.629], [-2.518, -0.89, 0.629], [-6.294, -8.902, 0.629], [-5.036, -0.89, 0.629], [-2.518, -3.561, 1.888], [-3.777, -6.231, 1.888], [-2.518, 0.0, 1.888], [-3.777, -2.67, 1.888], [-5.036, -3.561, 1.888], [-6.294, -6.231, 1.888], [0.0, 0.0, 1.888], [-1.259, -2.67, 1.888], [-2.518, -7.121, 1.888], [-3.777, -9.792, 1.888], [-5.036, -7.121, 1.888], [-6.294, -9.792, 1.888], [-1.259, -1.78, 3.147], [-2.518, -4.451, 3.147], [-3.777, -8.902, 3.147], [-2.518, -0.89, 3.147], [-3.777, -1.78, 3.147], [-5.036, -4.451, 3.147], [-6.294, -8.902, 3.147], [-5.036, -0.89, 3.147], [-1.259, -5.341, 3.147], [-2.518, -8.011, 3.147], [-3.777, -5.341, 3.147], [-5.036, -8.011, 3.147], [-6.294, -9.793, 4.397], [-7.55, -10.68, 4.394], [-5.032, -10.673, 4.4], [-3.772, -9.793, 4.406], [-3.77, -2.666, 4.41], [-2.521, -7.119, 4.404], [-5.031, -3.556, 4.409], [-3.779, -6.23, 4.41], [-5.032, -7.123, 4.418], [-1.259, -2.67, 4.416], [-2.516, -3.558, 4.407], [-6.292, -6.234, 4.411], [-6.296, -8.903, 5.656], [-3.77, -1.755, 5.659], [-5.029, -0.885, 5.658], [-2.514, -8.027, 5.656], [-5.032, -8.055, 5.677], [-2.515, -0.87, 5.67], [-1.258, -1.735, 5.676], [-3.77, -8.912, 5.674], [-3.77, -5.331, 5.685], [-5.031, -4.462, 5.683], [-6.298, -5.325, 5.683], [-2.523, -4.454, 5.684], [-5.051, -3.5, 6.866], [-5.033, -7.105, 6.903], [-7.527, -10.689, 6.9], [-6.316, -9.778, 6.899], [-6.274, -6.289, 6.865], [-3.78, -6.277, 6.874], [-1.257, -2.683, 6.903], [-3.77, -2.647, 6.906], [-2.51, -3.51, 6.875], [-2.52, -7.139, 6.905], [-5.057, -10.641, 6.945], [-3.753, -9.83, 6.944], [-2.657, -8.726, 8.338], [-3.634, -1.061, 8.339], [-5.014, -5.932, 8.49], [-1.277, -3.854, 8.493], [-1.104, -0.939, 8.78], [-5.188, -8.846, 8.781], [-3.842, -3.501, 9.025], [-2.45, -6.284, 9.023], [-3.526, -0.896, 11.077], [-2.784, -8.867, 11.079], [-4.876, -6.277, 11.174], [-1.432, -3.479, 11.177], [-3.969, -3.639, 11.76], [-0.998, -0.795, 11.66], [-5.313, -8.963, 11.66], [-2.342, -6.118, 11.756], [-2.476, -2.199, 13.344], [-6.935, -10.216, 13.3], [-3.839, -7.554, 13.341], [-5.675, -4.877, 13.336], [-3.158, -4.877, 13.923], [-4.996, -2.166, 13.884], [-4.418, -10.217, 13.873], [-6.357, -7.583, 13.882], [-2.491, -2.15, 16.117], [-6.948, -10.198, 16.125], [-3.852, -7.566, 16.115], [-5.69, -4.856, 16.076], [-3.173, -4.856, 16.663], [-5.009, -2.179, 16.659], [-4.431, -10.198, 16.698], [-6.371, -7.534, 16.655], [-1.47, -3.616, 18.242], [-3.535, -0.77, 18.34], [-2.814, -8.939, 18.339], [-4.879, -6.094, 18.239]]}}, {"contact_face": "(111)", "contact_strains_percent": [4.2, -3.9], "area_angstrom2": 53.8, "formula": "C144Ni24Zr24", "electron_barrier_eV": 4.37, "hole_barrier_eV": 0.93, "interface_energy_J_per_m2": 3.07, "k_mesh": [6, 4, 1], "largest_force_eV_per_angstrom": 0.074, "relaxation_settled": true, "thickest_mixed_layer_angstrom": 0.0, "contact_atoms": 48, "contact_atoms_over_3.6_angstrom_from_the_semiconductors": 32, "structure_from_the_learned_potential": {"lattice_angstrom": [[-5.035, 0.0, 0.0], [-2.518, -10.682, 0.0], [-2.065, -0.933, 29.953]], "species": ["Ni", "Ni", "Zr", "Zr", "Zr", "Ni", "Zr", "Ni", "Zr", "Zr", "Zr", "Ni", "Zr", "Ni", "Ni", "Ni", "C", "C", "C", "C", "C", "C", "C", "C", "C", "C", "C", "C", "C", "C", "C", "C", "C", "C", "C", "C", "C", "C", "C", "C", "C", "C", "C", "C", "C", "C", "C", "C", "C", "C", "C", "C", "C", "C", "C", "C", "C", "C", "C", "C", "C", "C", "C", "C", "C", "C", "C", "C", "C", "C", "C", "C", "C", "C", "C", "C", "C", "C", "C", "C", "C", "C", "C", "C", "C", "C", "C", "C", "C", "C", "C", "C", "C", "C", "C", "C", "C", "C", "C", "C", "C", "C", "C", "C", "C", "C", "C", "C", "C", "C", "C", "C", "C", "C", "C", "C", "C", "C", "C", "C", "C", "C", "C", "C", "C", "C", "C", "C", "C", "C", "C", "C", "C", "C", "C", "C", "C", "C", "C", "C", "C", "C", "C", "C", "C", "C", "C", "C", "C", "C", "C", "C", "C", "C", "C", "C", "C", "C", "C", "C", "Ni", "Ni", "Ni", "Zr", "Ni", "Zr", "Zr", "Zr", "Ni", "Zr", "Ni", "Zr", "Zr", "Zr", "Ni", "Ni", "Ni", "Ni", "Zr", "Zr", "Zr", "Zr", "Ni", "Ni", "Ni", "Ni", "Zr", "Zr", "Zr", "Zr", "Ni", "Ni"], "cartesian_positions_angstrom": [[-1.406, -1.754, -11.864], [-5.196, -7.07, -11.72], [-3.904, -2.17, -11.481], [-2.657, -7.513, -11.436], [-1.33, -4.398, -11.014], [-7.534, -10.488, -11.083], [-5.072, -9.74, -10.956], [-3.796, -5.147, -10.874], [-1.325, -1.526, -9.111], [-5.105, -6.85, -8.922], [-2.517, -9.28, -8.824], [-3.87, -1.031, -8.79], [-3.796, -3.755, -8.737], [-1.276, -4.241, -8.452], [-2.59, -6.474, -8.393], [-5.008, -9.754, -8.224], [-5.037, -0.921, -6.945], [-3.777, -1.731, -6.934], [-3.775, -5.366, -6.923], [-2.531, -7.991, -6.922], [-2.518, -0.892, -6.92], [-5.046, -8.016, -6.9], [-5.059, -4.536, -6.892], [-1.266, -1.735, -6.882], [-3.804, -8.854, -6.865], [-6.286, -8.855, -6.874], [-1.285, -5.368, -6.864], [-2.521, -4.501, -6.859], [-3.781, -2.69, -5.701], [-2.523, -10.654, -5.693], [-5.044, -3.565, -5.684], [-1.264, -2.678, -5.679], [-2.521, -3.55, -5.666], [-3.782, -6.247, -5.658], [-5.047, -10.657, -5.666], [-3.783, -9.791, -5.661], [-6.306, -6.267, -5.654], [-2.53, -7.131, -5.646], [-6.304, -9.781, -5.659], [-5.038, -7.118, -5.647], [-3.781, -1.778, -4.422], [-5.036, -0.883, -4.424], [-2.524, -0.89, -4.414], [-1.256, -1.776, -4.411], [-5.038, -4.444, -4.408], [-3.781, -5.338, -4.401], [-1.26, -5.342, -4.397], [-2.523, -4.446, -4.405], [-2.524, -8.024, -4.39], [-6.297, -8.904, -4.394], [-5.032, -8.016, -4.391], [-3.777, -8.914, -4.399], [0.0, 0.0, -3.147], [-1.259, -2.67, -3.147], [-2.518, -7.121, -3.147], [-3.777, -9.792, -3.147], [-2.518, 0.0, -3.147], [-3.777, -2.67, -3.147], [-5.036, -7.121, -3.147], [-6.294, -9.792, -3.147], [-5.036, -3.561, -3.147], [-6.294, -6.231, -3.147], [-2.518, -3.561, -3.147], [-3.777, -6.231, -3.147], [-6.294, -8.902, -1.888], [-5.036, -0.89, -1.888], [-1.259, -5.341, -1.888], [-2.518, -8.011, -1.888], [-3.777, -8.902, -1.888], [-2.518, -0.89, -1.888], [-3.777, -5.341, -1.888], [-5.036, -8.011, -1.888], [-3.777, -1.78, -1.888], [-5.036, -4.451, -1.888], [-1.259, -1.78, -1.888], [-2.518, -4.451, -1.888], [-5.036, -7.121, -0.629], [-6.294, -9.792, -0.629], [-5.036, -3.561, -0.629], [-6.294, -6.231, -0.629], [-2.518, -7.121, -0.629], [-3.777, -9.792, -0.629], [-2.518, -3.561, -0.629], [-3.777, -6.231, -0.629], [-2.518, 0.0, -0.629], [-3.777, -2.67, -0.629], [0.0, 0.0, -0.629], [-1.259, -2.67, -0.629], [-3.777, -5.341, 0.629], [-5.036, -8.011, 0.629], [-3.777, -1.78, 0.629], [-5.036, -4.451, 0.629], [-6.294, -5.341, 0.629], [-2.518, -8.011, 0.629], [-1.259, -1.78, 0.629], [-2.518, -4.451, 0.629], [-3.777, -8.902, 0.629], [-2.518, -0.89, 0.629], [-6.294, -8.902, 0.629], [-5.036, -0.89, 0.629], [-2.518, -3.561, 1.888], [-3.777, -6.231, 1.888], [-2.518, 0.0, 1.888], [-3.777, -2.67, 1.888], [-5.036, -3.561, 1.888], [-6.294, -6.231, 1.888], [0.0, 0.0, 1.888], [-1.259, -2.67, 1.888], [-2.518, -7.121, 1.888], [-3.777, -9.792, 1.888], [-5.036, -7.121, 1.888], [-6.294, -9.792, 1.888], [-1.259, -1.78, 3.147], [-2.518, -4.451, 3.147], [-3.777, -8.902, 3.147], [-2.518, -0.89, 3.147], [-3.777, -1.78, 3.147], [-5.036, -4.451, 3.147], [-6.294, -8.902, 3.147], [-5.036, -0.89, 3.147], [-1.259, -5.341, 3.147], [-2.518, -8.011, 3.147], [-3.777, -5.341, 3.147], [-5.036, -8.011, 3.147], [-6.301, -6.233, 4.398], [-5.037, -7.122, 4.388], [-3.774, -6.231, 4.395], [-3.775, -9.784, 4.4], [-0.003, -0.002, 4.399], [-2.513, -7.119, 4.397], [-6.296, -9.79, 4.395], [-5.03, -10.683, 4.408], [-1.256, -2.668, 4.417], [-5.037, -3.556, 4.423], [-2.518, -3.552, 4.429], [-3.777, -2.673, 4.427], [-2.51, -8.008, 5.655], [-5.038, -8.011, 5.651], [-1.264, -5.355, 5.657], [-3.769, -8.862, 5.657], [-6.293, -8.884, 5.659], [-5.037, -4.487, 5.656], [-3.771, -5.356, 5.659], [-5.037, -0.893, 5.666], [-2.519, -0.881, 5.682], [-1.264, -1.764, 5.683], [-2.515, -4.48, 5.688], [-3.778, -1.756, 5.708], [-6.265, -6.273, 6.874], [-2.528, -10.634, 6.867], [-3.76, -9.765, 6.864], [-3.786, -6.276, 6.88], [-1.266, -2.721, 6.875], [-5.026, -10.596, 6.894], [-5.026, -7.113, 6.902], [-5.046, -3.564, 6.91], [-2.504, -7.135, 6.922], [-6.314, -9.766, 6.923], [-3.779, -2.727, 6.933], [-2.521, -3.543, 6.947], [-5.068, -5.358, 8.223], [-2.453, -8.645, 8.393], [-1.256, -0.168, 8.468], [-3.767, -0.675, 8.742], [-3.694, -3.403, 8.798], [-2.522, -5.836, 8.83], [-4.975, -8.25, 8.93], [-1.204, -2.898, 9.106], [-6.284, -9.96, 10.877], [-5.008, -5.368, 10.955], [-2.548, -4.616, 11.078], [-3.714, -10.708, 11.025], [-2.39, -7.593, 11.444], [-3.659, -2.252, 11.49], [-4.886, -8.037, 11.726], [-1.122, -2.674, 11.863], [-4.386, -4.078, 13.226], [-3.222, -9.356, 13.296], [-5.724, -9.915, 13.476], [-1.846, -4.607, 13.58], [-4.299, -6.826, 14.025], [-0.504, -1.47, 14.095], [-2.986, -2.075, 14.034], [-1.757, -7.402, 14.079], [-1.61, -3.29, 15.922], [-5.359, -8.641, 15.878], [-2.816, -9.217, 15.934], [-4.092, -3.893, 15.86], [-6.426, -6.127, 16.483], [-2.746, -0.753, 16.374], [-5.241, -1.286, 16.728], [-3.894, -6.687, 16.668]]}, "structure_relaxed_in_r2scan": {"lattice_angstrom": [[-5.035, 0.0, 0.0], [-2.518, -10.682, 0.0], [-1.786, -0.675, 29.856]], "species": ["Ni", "Ni", "Zr", "Zr", "Zr", "Ni", "Zr", "Ni", "Zr", "Zr", "Zr", "Ni", "Zr", "Ni", "Ni", "Ni", "C", "C", "C", "C", "C", "C", "C", "C", "C", "C", "C", "C", "C", "C", "C", "C", "C", "C", "C", "C", "C", "C", "C", "C", "C", "C", "C", "C", "C", "C", "C", "C", "C", "C", "C", "C", "C", "C", "C", "C", "C", "C", "C", "C", "C", "C", "C", "C", "C", "C", "C", "C", "C", "C", "C", "C", "C", "C", "C", "C", "C", "C", "C", "C", "C", "C", "C", "C", "C", "C", "C", "C", "C", "C", "C", "C", "C", "C", "C", "C", "C", "C", "C", "C", "C", "C", "C", "C", "C", "C", "C", "C", "C", "C", "C", "C", "C", "C", "C", "C", "C", "C", "C", "C", "C", "C", "C", "C", "C", "C", "C", "C", "C", "C", "C", "C", "C", "C", "C", "C", "C", "C", "C", "C", "C", "C", "C", "C", "C", "C", "C", "C", "C", "C", "C", "C", "C", "C", "C", "C", "C", "C", "C", "C", "Ni", "Ni", "Ni", "Zr", "Ni", "Zr", "Zr", "Zr", "Ni", "Zr", "Ni", "Zr", "Zr", "Zr", "Ni", "Ni", "Ni", "Ni", "Zr", "Zr", "Zr", "Zr", "Ni", "Ni", "Ni", "Ni", "Zr", "Zr", "Zr", "Zr", "Ni", "Ni"], "cartesian_positions_angstrom": [[-1.538, -1.857, -11.797], [-5.302, -7.204, -11.727], [-4.03, -2.312, -11.454], [-2.755, -7.656, -11.364], [-1.382, -4.576, -11.015], [-7.603, -10.589, -11.032], [-5.137, -9.896, -10.939], [-3.832, -5.269, -10.926], [-1.37, -1.667, -9.039], [-5.167, -6.985, -8.878], [-2.528, -9.476, -8.724], [-3.918, -1.222, -8.899], [-3.782, -3.928, -8.749], [-1.264, -4.399, -8.508], [-2.675, -6.62, -8.538], [-5.021, -9.945, -8.273], [-5.037, -0.909, -6.949], [-3.767, -1.715, -6.929], [-3.765, -5.373, -6.925], [-2.526, -7.992, -6.965], [-2.511, -0.882, -6.901], [-5.038, -7.984, -6.865], [-5.052, -4.536, -6.869], [-1.256, -1.732, -6.855], [-3.826, -8.854, -6.889], [-6.262, -8.846, -6.894], [-1.262, -5.372, -6.848], [-2.498, -4.519, -6.852], [-3.772, -2.688, -5.715], [-2.516, -10.643, -5.7], [-5.034, -3.559, -5.691], [-1.257, -2.68, -5.682], [-2.514, -3.556, -5.68], [-3.777, -6.251, -5.656], [-5.034, -10.646, -5.669], [-3.774, -9.773, -5.664], [-6.296, -6.278, -5.647], [-2.524, -7.135, -5.663], [-6.298, -9.772, -5.665], [-5.034, -7.118, -5.63], [-3.775, -1.774, -4.428], [-5.033, -0.888, -4.429], [-2.515, -0.888, -4.417], [-1.255, -1.78, -4.412], [-5.034, -4.451, -4.41], [-3.773, -5.338, -4.406], [-1.262, -5.34, -4.403], [-2.517, -4.449, -4.404], [-2.52, -8.021, -4.4], [-6.295, -8.9, -4.395], [-5.033, -8.013, -4.387], [-3.776, -8.902, -4.392], [0.0, 0.0, -3.147], [-1.259, -2.67, -3.147], [-2.518, -7.121, -3.147], [-3.777, -9.792, -3.147], [-2.518, 0.0, -3.147], [-3.777, -2.67, -3.147], [-5.036, -7.121, -3.147], [-6.294, -9.792, -3.147], [-5.036, -3.561, -3.147], [-6.294, -6.231, -3.147], [-2.518, -3.561, -3.147], [-3.777, -6.231, -3.147], [-6.294, -8.902, -1.888], [-5.036, -0.89, -1.888], [-1.259, -5.341, -1.888], [-2.518, -8.011, -1.888], [-3.777, -8.902, -1.888], [-2.518, -0.89, -1.888], [-3.777, -5.341, -1.888], [-5.036, -8.011, -1.888], [-3.777, -1.78, -1.888], [-5.036, -4.451, -1.888], [-1.259, -1.78, -1.888], [-2.518, -4.451, -1.888], [-5.036, -7.121, -0.629], [-6.294, -9.792, -0.629], [-5.036, -3.561, -0.629], [-6.294, -6.231, -0.629], [-2.518, -7.121, -0.629], [-3.777, -9.792, -0.629], [-2.518, -3.561, -0.629], [-3.777, -6.231, -0.629], [-2.518, 0.0, -0.629], [-3.777, -2.67, -0.629], [0.0, 0.0, -0.629], [-1.259, -2.67, -0.629], [-3.777, -5.341, 0.629], [-5.036, -8.011, 0.629], [-3.777, -1.78, 0.629], [-5.036, -4.451, 0.629], [-6.294, -5.341, 0.629], [-2.518, -8.011, 0.629], [-1.259, -1.78, 0.629], [-2.518, -4.451, 0.629], [-3.777, -8.902, 0.629], [-2.518, -0.89, 0.629], [-6.294, -8.902, 0.629], [-5.036, -0.89, 0.629], [-2.518, -3.561, 1.888], [-3.777, -6.231, 1.888], [-2.518, 0.0, 1.888], [-3.777, -2.67, 1.888], [-5.036, -3.561, 1.888], [-6.294, -6.231, 1.888], [0.0, 0.0, 1.888], [-1.259, -2.67, 1.888], [-2.518, -7.121, 1.888], [-3.777, -9.792, 1.888], [-5.036, -7.121, 1.888], [-6.294, -9.792, 1.888], [-1.259, -1.78, 3.147], [-2.518, -4.451, 3.147], [-3.777, -8.902, 3.147], [-2.518, -0.89, 3.147], [-3.777, -1.78, 3.147], [-5.036, -4.451, 3.147], [-6.294, -8.902, 3.147], [-5.036, -0.89, 3.147], [-1.259, -5.341, 3.147], [-2.518, -8.011, 3.147], [-3.777, -5.341, 3.147], [-5.036, -8.011, 3.147], [-6.295, -6.231, 4.392], [-5.037, -7.12, 4.388], [-3.775, -6.232, 4.395], [-3.773, -9.792, 4.404], [0.0, -0.002, 4.404], [-2.515, -7.112, 4.4], [-6.297, -9.794, 4.408], [-5.036, -10.681, 4.41], [-1.26, -2.67, 4.412], [-5.036, -3.562, 4.416], [-2.518, -3.562, 4.428], [-3.776, -2.675, 4.429], [-2.512, -7.997, 5.662], [-5.037, -8.014, 5.63], [-1.262, -5.358, 5.664], [-3.775, -8.855, 5.647], [-6.293, -8.881, 5.656], [-5.036, -4.485, 5.67], [-3.774, -5.361, 5.666], [-5.04, -0.893, 5.681], [-2.517, -0.891, 5.692], [-1.26, -1.77, 5.682], [-2.52, -4.49, 5.699], [-3.781, -1.761, 5.716], [-6.246, -6.278, 6.888], [-2.537, -10.612, 6.854], [-3.772, -9.758, 6.849], [-3.81, -6.287, 6.894], [-1.262, -2.719, 6.856], [-5.018, -10.595, 6.87], [-5.034, -7.149, 6.865], [-5.044, -3.569, 6.902], [-2.51, -7.14, 6.964], [-6.304, -9.759, 6.926], [-3.787, -2.736, 6.928], [-2.518, -3.543, 6.946], [-5.059, -5.193, 8.273], [-2.385, -8.516, 8.528], [-1.256, -0.055, 8.509], [-3.772, -0.534, 8.747], [-3.65, -3.235, 8.893], [-2.515, -5.664, 8.725], [-4.929, -8.158, 8.878], [-1.163, -2.791, 9.041], [-6.288, -9.888, 10.928], [-4.971, -5.262, 10.939], [-2.508, -4.566, 11.034], [-3.699, -10.581, 11.019], [-2.33, -7.499, 11.369], [-3.571, -2.164, 11.458], [-4.818, -7.957, 11.725], [-1.028, -2.62, 11.796], [-4.334, -3.984, 13.211], [-3.125, -9.267, 13.246], [-5.636, -9.8, 13.491], [-1.796, -4.499, 13.528], [-4.178, -6.738, 13.96], [-0.414, -1.391, 14.0], [-2.908, -1.966, 14.028], [-1.641, -7.297, 14.016], [-1.459, -3.197, 15.835], [-5.244, -8.547, 15.849], [-2.707, -9.108, 15.899], [-3.953, -3.773, 15.858], [-6.282, -6.044, 16.367], [-2.565, -0.664, 16.33], [-5.062, -1.177, 16.646], [-3.757, -6.574, 16.614]]}}, {"contact_face": "(130)", "contact_strains_percent": [1.6, -6.5], "area_angstrom2": 53.8, "formula": "C193Ni24Zr24", "electron_barrier_eV": 4.36, "hole_barrier_eV": 0.94, "interface_energy_J_per_m2": 3.32, "k_mesh": [4, 4, 1], "largest_force_eV_per_angstrom": 0.335, "relaxation_settled": true, "thickest_mixed_layer_angstrom": 0.0, "contact_atoms": 48, "contact_atoms_over_3.6_angstrom_from_the_semiconductors": 32, "structure_from_the_learned_potential": {"lattice_angstrom": [[0.0, 7.121, 0.0], [-7.553, 0.0, 0.0], [-3.317, 1.539, 35.115]], "species": ["Zr", "Zr", "Zr", "Zr", "Ni", "Ni", "Ni", "Ni", "Zr", "Zr", "Zr", "Zr", "Ni", "Ni", "C", "C", "C", "C", "C", "C", "C", "C", "C", "C", "C", "C", "C", "C", "C", "C", "C", "C", "C", "C", "C", "C", "C", "C", "C", "C", "C", "C", "C", "C", "C", "C", "C", "C", "C", "C", "C", "C", "C", "C", "C", "C", "C", "C", "C", "C", "C", "C", "C", "C", "C", "C", "C", "C", "C", "C", "C", "C", "C", "C", "C", "C", "C", "C", "C", "C", "C", "C", "C", "C", "C", "C", "C", "C", "C", "C", "C", "C", "C", "C", "C", "C", "C", "C", "C", "C", "C", "C", "C", "C", "C", "C", "C", "C", "C", "C", "C", "C", "C", "C", "C", "C", "C", "C", "C", "C", "C", "C", "C", "C", "C", "C", "C", "C", "C", "C", "C", "C", "C", "C", "C", "C", "C", "C", "C", "C", "C", "C", "C", "C", "C", "C", "C", "C", "C", "C", "C", "C", "C", "C", "C", "C", "C", "C", "C", "C", "C", "C", "C", "C", "C", "C", "C", "C", "C", "C", "C", "C", "C", "C", "C", "C", "C", "C", "C", "C", "C", "C", "C", "C", "C", "C", "C", "C", "C", "C", "C", "C", "C", "C", "C", "C", "C", "C", "C", "C", "C", "C", "C", "C", "C", "C", "C", "Ni", "Ni", "Zr", "Zr", "Zr", "Zr", "Ni", "Ni", "Ni", "Ni", "Zr", "Zr", "Zr", "Zr", "Ni", "Ni", "Ni", "Ni", "Zr", "Zr", "Zr", "Zr", "Ni", "Ni", "Ni", "Ni", "Zr", "Zr", "Zr", "Zr", "Ni", "Ni", "Ni", "Ni"], "cartesian_positions_angstrom": [[-6.294, 3.684, -14.106], [-2.524, 3.667, -14.102], [-4.37, 0.882, -13.784], [-0.671, 0.882, -13.779], [-4.41, 5.279, -13.324], [-0.633, 5.273, -13.329], [-6.296, 1.704, -12.369], [-2.525, 1.484, -12.195], [-6.297, 5.968, -11.597], [-2.519, 5.948, -11.516], [-4.17, 3.303, -11.27], [-0.869, 3.3, -11.271], [-4.476, 0.572, -10.939], [-0.568, 0.573, -10.941], [-6.298, 1.09, -10.689], [-3.763, 5.336, -9.476], [-1.274, 5.336, -9.476], [-2.517, 2.632, -9.469], [-0.025, 6.2, -9.456], [-5.01, 6.198, -9.462], [-6.294, 5.362, -9.453], [-3.8, 1.805, -9.422], [-1.24, 1.799, -9.418], [-6.297, 1.844, -9.4], [-2.52, 6.168, -9.354], [-5.032, 2.673, -9.338], [-7.564, 2.668, -9.34], [-0.006, 0.008, -8.196], [-2.518, 3.562, -8.209], [-3.772, 0.87, -8.195], [-3.775, 4.428, -8.199], [-5.032, 7.128, -8.206], [-1.259, 4.433, -8.194], [-2.52, 0.003, -8.189], [-6.296, 4.453, -8.193], [-1.265, 0.866, -8.188], [-6.296, 0.876, -8.176], [-5.033, 3.583, -8.163], [-7.557, 3.576, -8.163], [0.0, 6.228, -6.934], [-1.267, 5.347, -6.934], [-3.773, 5.338, -6.938], [-6.29, 5.351, -6.932], [-3.774, 1.782, -6.93], [-2.516, 2.67, -6.937], [-5.031, 6.236, -6.936], [-1.26, 1.782, -6.927], [-6.296, 1.781, -6.915], [-2.523, 6.234, -6.924], [-5.037, 2.678, -6.912], [-7.553, 2.678, -6.908], [-0.002, -0.004, -5.668], [-3.776, 4.45, -5.663], [-6.295, 4.453, -5.667], [-2.517, 3.552, -5.667], [-1.263, 4.45, -5.671], [-6.296, 0.888, -5.662], [-5.036, -0.003, -5.663], [-3.778, 0.89, -5.667], [-1.258, 0.893, -5.66], [-2.517, -0.005, -5.661], [-5.037, 3.556, -5.654], [-7.556, 3.556, -5.65], [-0.003, 6.232, -4.402], [-2.519, 2.665, -4.401], [-1.259, 5.335, -4.407], [-6.293, 5.344, -4.407], [-2.518, 6.228, -4.398], [-3.778, 5.34, -4.402], [-5.033, 6.232, -4.402], [-3.778, 1.776, -4.401], [-6.292, 1.777, -4.401], [-7.553, 2.666, -4.395], [-5.034, 2.669, -4.399], [-1.259, 1.78, -4.398], [0.0, 0.0, -3.147], [-1.259, 4.451, -3.147], [0.0, 3.561, -3.147], [-1.259, 0.89, -3.147], [-5.036, 0.0, -3.147], [-6.294, 4.451, -3.147], [-5.036, 3.561, -3.147], [-6.294, 0.89, -3.147], [-2.518, 0.0, -3.147], [-3.777, 4.451, -3.147], [-2.518, 3.561, -3.147], [-3.777, 0.89, -3.147], [-6.294, 1.78, -1.888], [0.0, 6.231, -1.888], [-6.294, 5.341, -1.888], [0.0, 2.67, -1.888], [-3.777, 1.78, -1.888], [-5.036, 6.231, -1.888], [-3.777, 5.341, -1.888], [-5.036, 2.67, -1.888], [-1.259, 1.78, -1.888], [-2.518, 6.231, -1.888], [-1.259, 5.341, -1.888], [-2.518, 2.67, -1.888], [-5.036, 3.561, -0.629], [-6.294, 0.89, -0.629], [-5.036, 0.0, -0.629], [-6.294, 4.451, -0.629], [-2.518, 3.561, -0.629], [-3.777, 0.89, -0.629], [-2.518, 0.0, -0.629], [-3.777, 4.451, -0.629], [0.0, 3.561, -0.629], [-1.259, 0.89, -0.629], [0.0, 0.0, -0.629], [-1.259, 4.451, -0.629], [-3.777, 5.341, 0.629], [-5.036, 2.67, 0.629], [-3.777, 1.78, 0.629], [-5.036, 6.231, 0.629], [-1.259, 5.341, 0.629], [-2.518, 2.67, 0.629], [-1.259, 1.78, 0.629], [-2.518, 6.231, 0.629], [-6.294, 5.341, 0.629], [-7.553, 2.67, 0.629], [-6.294, 1.78, 0.629], [-7.553, 6.231, 0.629], [-2.518, 0.0, 1.888], [-3.777, 4.451, 1.888], [-2.518, 3.561, 1.888], [-3.777, 0.89, 1.888], [0.0, 0.0, 1.888], [-1.259, 4.451, 1.888], [0.0, 3.561, 1.888], [-1.259, 0.89, 1.888], [-5.036, 0.0, 1.888], [-6.294, 4.451, 1.888], [-5.036, 3.561, 1.888], [-6.294, 0.89, 1.888], [-1.259, 1.78, 3.147], [-2.518, 6.231, 3.147], [-1.259, 5.341, 3.147], [-2.518, 2.67, 3.147], [-6.294, 1.78, 3.147], [-7.553, 6.231, 3.147], [-6.294, 5.341, 3.147], [-7.553, 2.67, 3.147], [-3.777, 1.78, 3.147], [-5.036, 6.231, 3.147], [-3.777, 5.341, 3.147], [-5.036, 2.67, 3.147], [-2.514, 3.56, 4.396], [0.001, 0.001, 4.398], [-1.253, 4.449, 4.398], [-1.259, 0.888, 4.402], [-5.032, -0.001, 4.404], [-5.033, 3.56, 4.4], [-2.52, 0.001, 4.402], [-3.774, 4.452, 4.4], [0.007, 3.559, 4.402], [-6.291, 0.887, 4.402], [-3.777, 0.892, 4.405], [-6.29, 4.454, 4.402], [0.004, 6.238, 5.657], [-1.254, 5.338, 5.658], [-1.261, 1.78, 5.662], [-3.773, 5.345, 5.661], [-2.521, 2.676, 5.652], [-5.036, 2.672, 5.662], [-3.777, 1.778, 5.667], [-5.036, 6.233, 5.67], [-0.002, 2.676, 5.667], [-2.512, 6.235, 5.666], [-6.298, 1.78, 5.663], [-6.294, 5.339, 5.663], [-7.548, 0.005, 6.913], [-3.778, 4.457, 6.922], [-1.261, 4.449, 6.918], [-2.526, 3.555, 6.91], [-5.027, 3.557, 6.924], [-1.252, 0.893, 6.93], [0.002, 3.566, 6.928], [-6.287, 4.449, 6.927], [-2.513, 0.008, 6.93], [-3.779, 0.885, 6.934], [-6.292, 0.898, 6.936], [-5.039, 0.004, 6.938], [-2.52, 2.647, 8.155], [0.002, 6.231, 8.178], [-1.252, 5.361, 8.178], [-5.03, 2.658, 8.185], [-6.297, 5.359, 8.186], [-1.26, 1.798, 8.196], [-2.514, 6.229, 8.188], [-3.776, 5.374, 8.206], [-5.04, 6.227, 8.202], [-0.003, 2.675, 8.201], [-3.777, 1.78, 8.208], [-6.298, 1.807, 8.209], [-2.51, 3.59, 9.341], [-7.554, 0.063, 9.341], [-1.271, 4.415, 9.383], [-3.748, 4.391, 9.388], [-5.023, 3.602, 9.399], [-6.274, 4.434, 9.418], [-3.778, 0.855, 9.45], [-1.262, 0.88, 9.456], [-0.002, 3.598, 9.464], [-2.5, 0.001, 9.466], [-5.074, 0.013, 9.471], [-6.316, 0.887, 9.49], [-2.236, 5.467, 10.822], [-5.777, 5.674, 10.926], [-6.03, 2.833, 11.234], [-1.722, 2.833, 11.242], [-0.244, 0.129, 11.489], [-3.858, 0.19, 11.563], [-3.957, 4.332, 12.006], [-0.168, 4.656, 12.225], [-5.832, 0.81, 13.238], [-2.047, 0.931, 13.35], [-5.731, 5.257, 13.652], [-2.172, 5.242, 13.64], [-3.984, 2.493, 13.992], [-0.119, 2.508, 14.04], [-3.94, 6.887, 14.551], [-0.178, 6.753, 14.419], [-5.823, 3.277, 15.706], [-2.07, 3.235, 15.657], [-5.883, 0.49, 16.093], [-2.011, 0.501, 16.105], [-3.93, 4.847, 16.511], [-0.188, 4.837, 16.473], [-3.948, 2.042, 16.887], [-0.173, 2.102, 16.922], [-5.842, 5.62, 18.12], [-2.054, 5.606, 18.131], [-5.824, 2.843, 18.518], [-2.072, 2.847, 18.556], [-3.939, 0.069, 18.917], [-0.177, 0.068, 18.931], [-3.962, 4.439, 19.351], [-0.162, 4.421, 19.336], [-5.836, 0.823, 20.548], [-2.063, 0.866, 20.573]]}, "structure_relaxed_in_r2scan": {"lattice_angstrom": [[0.0, 7.121, 0.0], [-7.553, 0.0, 0.0], [-3.32, 1.335, 35.093]], "species": ["Zr", "Zr", "Zr", "Zr", "Ni", "Ni", "Ni", "Ni", "Zr", "Zr", "Zr", "Zr", "Ni", "Ni", "C", "C", "C", "C", "C", "C", "C", "C", "C", "C", "C", "C", "C", "C", "C", "C", "C", "C", "C", "C", "C", "C", "C", "C", "C", "C", "C", "C", "C", "C", "C", "C", "C", "C", "C", "C", "C", "C", "C", "C", "C", "C", "C", "C", "C", "C", "C", "C", "C", "C", "C", "C", "C", "C", "C", "C", "C", "C", "C", "C", "C", "C", "C", "C", "C", "C", "C", "C", "C", "C", "C", "C", "C", "C", "C", "C", "C", "C", "C", "C", "C", "C", "C", "C", "C", "C", "C", "C", "C", "C", "C", "C", "C", "C", "C", "C", "C", "C", "C", "C", "C", "C", "C", "C", "C", "C", "C", "C", "C", "C", "C", "C", "C", "C", "C", "C", "C", "C", "C", "C", "C", "C", "C", "C", "C", "C", "C", "C", "C", "C", "C", "C", "C", "C", "C", "C", "C", "C", "C", "C", "C", "C", "C", "C", "C", "C", "C", "C", "C", "C", "C", "C", "C", "C", "C", "C", "C", "C", "C", "C", "C", "C", "C", "C", "C", "C", "C", "C", "C", "C", "C", "C", "C", "C", "C", "C", "C", "C", "C", "C", "C", "C", "C", "C", "C", "C", "C", "C", "C", "C", "C", "C", "C", "Ni", "Ni", "Zr", "Zr", "Zr", "Zr", "Ni", "Ni", "Ni", "Ni", "Zr", "Zr", "Zr", "Zr", "Ni", "Ni", "Ni", "Ni", "Zr", "Zr", "Zr", "Zr", "Ni", "Ni", "Ni", "Ni", "Zr", "Zr", "Zr", "Zr", "Ni", "Ni", "Ni", "Ni"], "cartesian_positions_angstrom": [[-6.275, 3.802, -14.085], [-2.533, 3.795, -14.038], [-4.296, 1.003, -13.733], [-0.736, 1.002, -13.723], [-4.394, 5.449, -13.33], [-0.634, 5.424, -13.348], [-6.289, 1.793, -12.379], [-2.519, 1.634, -12.022], [-6.297, 6.104, -11.626], [-2.509, 5.998, -11.478], [-4.253, 3.458, -11.186], [-0.781, 3.452, -11.196], [-4.464, 0.614, -10.994], [-0.566, 0.622, -10.994], [-6.29, 1.134, -10.682], [-3.771, 5.341, -9.46], [-1.263, 5.342, -9.457], [-2.516, 2.634, -9.461], [-0.026, 6.206, -9.441], [-5.006, 6.207, -9.438], [-6.291, 5.369, -9.464], [-3.793, 1.817, -9.44], [-1.239, 1.818, -9.437], [-6.293, 1.849, -9.389], [-2.518, 6.162, -9.341], [-5.036, 2.664, -9.319], [-7.55, 2.666, -9.323], [-0.001, 0.008, -8.205], [-2.516, 3.567, -8.211], [-3.774, 0.883, -8.198], [-3.775, 4.435, -8.193], [-5.031, 7.135, -8.205], [-1.256, 4.436, -8.192], [-2.517, 0.01, -8.2], [-6.292, 4.459, -8.192], [-1.258, 0.88, -8.199], [-6.294, 0.882, -8.17], [-5.033, 3.58, -8.152], [-7.552, 3.581, -8.155], [-0.002, 6.227, -6.936], [-1.265, 5.34, -6.93], [-3.771, 5.338, -6.929], [-6.291, 5.353, -6.929], [-3.775, 1.779, -6.927], [-2.518, 2.666, -6.937], [-5.029, 6.23, -6.937], [-1.259, 1.779, -6.927], [-6.294, 1.777, -6.91], [-2.519, 6.235, -6.92], [-5.036, 2.671, -6.903], [-7.551, 2.672, -6.906], [0.001, -0.009, -5.669], [-3.775, 4.445, -5.664], [-6.291, 4.446, -5.668], [-2.517, 3.557, -5.671], [-1.26, 4.444, -5.667], [-6.295, 0.881, -5.661], [-5.034, -0.004, -5.672], [-3.776, 0.884, -5.666], [-1.255, 0.884, -5.663], [-2.516, -0.003, -5.661], [-5.033, 3.555, -5.653], [-7.552, 3.557, -5.655], [-0.002, 6.229, -4.404], [-2.52, 2.671, -4.406], [-1.258, 5.337, -4.409], [-6.294, 5.342, -4.411], [-2.516, 6.228, -4.401], [-3.778, 5.341, -4.407], [-5.034, 6.233, -4.407], [-3.774, 1.777, -4.407], [-6.293, 1.777, -4.405], [-7.554, 2.667, -4.399], [-5.033, 2.666, -4.397], [-1.262, 1.781, -4.406], [0.0, 0.0, -3.147], [-1.259, 4.451, -3.147], [0.0, 3.561, -3.147], [-1.259, 0.89, -3.147], [-5.036, 0.0, -3.147], [-6.294, 4.451, -3.147], [-5.036, 3.561, -3.147], [-6.294, 0.89, -3.147], [-2.518, 0.0, -3.147], [-3.777, 4.451, -3.147], [-2.518, 3.561, -3.147], [-3.777, 0.89, -3.147], [-6.294, 1.78, -1.888], [0.0, 6.231, -1.888], [-6.294, 5.341, -1.888], [0.0, 2.67, -1.888], [-3.777, 1.78, -1.888], [-5.036, 6.231, -1.888], [-3.777, 5.341, -1.888], [-5.036, 2.67, -1.888], [-1.259, 1.78, -1.888], [-2.518, 6.231, -1.888], [-1.259, 5.341, -1.888], [-2.518, 2.67, -1.888], [-5.036, 3.561, -0.629], [-6.294, 0.89, -0.629], [-5.036, 0.0, -0.629], [-6.294, 4.451, -0.629], [-2.518, 3.561, -0.629], [-3.777, 0.89, -0.629], [-2.518, 0.0, -0.629], [-3.777, 4.451, -0.629], [0.0, 3.561, -0.629], [-1.259, 0.89, -0.629], [0.0, 0.0, -0.629], [-1.259, 4.451, -0.629], [-3.777, 5.341, 0.629], [-5.036, 2.67, 0.629], [-3.777, 1.78, 0.629], [-5.036, 6.231, 0.629], [-1.259, 5.341, 0.629], [-2.518, 2.67, 0.629], [-1.259, 1.78, 0.629], [-2.518, 6.231, 0.629], [-6.294, 5.341, 0.629], [-7.553, 2.67, 0.629], [-6.294, 1.78, 0.629], [-7.553, 6.231, 0.629], [-2.518, 0.0, 1.888], [-3.777, 4.451, 1.888], [-2.518, 3.561, 1.888], [-3.777, 0.89, 1.888], [0.0, 0.0, 1.888], [-1.259, 4.451, 1.888], [0.0, 3.561, 1.888], [-1.259, 0.89, 1.888], [-5.036, 0.0, 1.888], [-6.294, 4.451, 1.888], [-5.036, 3.561, 1.888], [-6.294, 0.89, 1.888], [-1.259, 1.78, 3.147], [-2.518, 6.231, 3.147], [-1.259, 5.341, 3.147], [-2.518, 2.67, 3.147], [-6.294, 1.78, 3.147], [-7.553, 6.231, 3.147], [-6.294, 5.341, 3.147], [-7.553, 2.67, 3.147], [-3.777, 1.78, 3.147], [-5.036, 6.231, 3.147], [-3.777, 5.341, 3.147], [-5.036, 2.67, 3.147], [-2.518, 3.562, 4.402], [-0.0, -0.0, 4.402], [-1.26, 4.453, 4.403], [-1.261, 0.889, 4.406], [-5.033, -0.0, 4.407], [-5.037, 3.561, 4.406], [-2.52, -0.001, 4.406], [-3.778, 4.45, 4.405], [-0.001, 3.562, 4.406], [-6.293, 0.889, 4.408], [-3.776, 0.892, 4.408], [-6.295, 4.452, 4.406], [0.004, 6.23, 5.658], [-1.255, 5.339, 5.662], [-1.258, 1.777, 5.667], [-3.776, 5.346, 5.668], [-2.517, 2.666, 5.653], [-5.032, 2.666, 5.663], [-3.775, 1.776, 5.674], [-5.038, 6.23, 5.667], [0.001, 2.666, 5.665], [-2.513, 6.229, 5.665], [-6.292, 1.781, 5.67], [-6.293, 5.337, 5.668], [-7.551, -0.001, 6.912], [-3.776, 4.445, 6.925], [-1.261, 4.445, 6.917], [-2.522, 3.551, 6.908], [-5.028, 3.556, 6.921], [-1.254, 0.888, 6.93], [-0.002, 3.56, 6.922], [-6.292, 4.442, 6.926], [-2.515, 0.002, 6.927], [-3.778, 0.879, 6.936], [-6.296, 0.892, 6.935], [-5.04, -0.0, 6.931], [-2.518, 2.64, 8.161], [0.003, 6.22, 8.174], [-1.254, 5.358, 8.168], [-5.03, 2.653, 8.188], [-6.294, 5.351, 8.177], [-1.256, 1.79, 8.198], [-2.512, 6.227, 8.188], [-3.772, 5.377, 8.204], [-5.036, 6.227, 8.198], [-0.002, 2.675, 8.2], [-3.776, 1.769, 8.21], [-6.298, 1.8, 8.207], [-2.525, 3.608, 9.317], [-7.554, 0.048, 9.33], [-1.271, 4.424, 9.383], [-3.753, 4.392, 9.37], [-5.009, 3.622, 9.373], [-6.283, 4.435, 9.423], [-3.771, 0.854, 9.456], [-1.26, 0.874, 9.454], [-0.009, 3.599, 9.45], [-2.489, -0.006, 9.452], [-5.074, 0.002, 9.459], [-6.313, 0.877, 9.472], [-2.126, 5.47, 10.865], [-5.826, 5.64, 10.915], [-6.023, 2.731, 11.146], [-1.748, 2.722, 11.165], [-0.196, 0.088, 11.47], [-3.864, 0.09, 11.546], [-3.947, 4.318, 11.942], [-0.162, 4.55, 12.153], [-5.811, 0.734, 13.231], [-2.034, 0.821, 13.316], [-5.738, 5.182, 13.636], [-2.15, 5.164, 13.613], [-3.97, 2.399, 13.964], [-0.13, 2.439, 14.009], [-3.929, 6.813, 14.556], [-0.162, 6.686, 14.432], [-5.812, 3.182, 15.682], [-2.07, 3.152, 15.64], [-5.872, 0.425, 16.094], [-2.008, 0.435, 16.098], [-3.929, 4.76, 16.498], [-0.185, 4.744, 16.449], [-3.934, 1.976, 16.874], [-0.171, 2.049, 16.923], [-5.839, 5.563, 18.116], [-2.047, 5.533, 18.11], [-5.806, 2.805, 18.526], [-2.08, 2.803, 18.582], [-3.915, -0.004, 18.916], [-0.198, -0.001, 18.928], [-3.966, 4.417, 19.359], [-0.145, 4.371, 19.316], [-5.833, 0.73, 20.464], [-2.06, 0.85, 20.568]]}}, {"contact_face": "(111)", "contact_strains_percent": [5.7, -5.3], "area_angstrom2": 53.8, "formula": "C144Ni24Zr24", "electron_barrier_eV": 4.33, "hole_barrier_eV": 0.97, "interface_energy_J_per_m2": 3.25, "k_mesh": [6, 4, 1], "largest_force_eV_per_angstrom": 0.158, "relaxation_settled": true, "thickest_mixed_layer_angstrom": 0.0, "contact_atoms": 48, "contact_atoms_over_3.6_angstrom_from_the_semiconductors": 32, "structure_from_the_learned_potential": {"lattice_angstrom": [[-5.035, 0.0, 0.0], [-2.518, -10.682, 0.0], [-2.809, -5.308, 30.044]], "species": ["Zr", "Zr", "Zr", "Zr", "Ni", "Ni", "Zr", "Zr", "Zr", "Zr", "Ni", "Ni", "Ni", "Ni", "C", "C", "C", "C", "C", "C", "C", "C", "C", "C", "C", "C", "C", "C", "C", "C", "C", "C", "C", "C", "C", "C", "C", "C", "C", "C", "C", "C", "C", "C", "C", "C", "C", "C", "C", "C", "C", "C", "C", "C", "C", "C", "C", "C", "C", "C", "C", "C", "C", "C", "C", "C", "C", "C", "C", "C", "C", "C", "C", "C", "C", "C", "C", "C", "C", "C", "C", "C", "C", "C", "C", "C", "C", "C", "C", "C", "C", "C", "C", "C", "C", "C", "C", "C", "C", "C", "C", "C", "C", "C", "C", "C", "C", "C", "C", "C", "C", "C", "C", "C", "C", "C", "C", "C", "C", "C", "C", "C", "C", "C", "C", "C", "C", "C", "C", "C", "C", "C", "C", "C", "C", "C", "C", "C", "C", "C", "C", "C", "C", "C", "C", "C", "C", "C", "C", "C", "C", "C", "C", "C", "C", "C", "C", "C", "Ni", "Ni", "Ni", "Ni", "Zr", "Zr", "Zr", "Zr", "Ni", "Ni", "Zr", "Zr", "Zr", "Ni", "Ni", "Zr", "Ni", "Ni", "Zr", "Zr", "Zr", "Zr", "Ni", "Ni", "Ni", "Ni", "Zr", "Zr", "Zr", "Zr", "Ni", "Ni", "Ni", "Ni"], "cartesian_positions_angstrom": [[-3.746, -8.896, -11.625], [-2.516, -3.613, -11.504], [-3.873, -0.452, -11.081], [-5.138, -5.814, -10.918], [-6.389, -8.32, -10.926], [-5.117, -3.071, -10.877], [-1.258, -1.306, -9.069], [-2.565, -6.684, -8.892], [-5.114, -9.043, -8.879], [-3.849, -3.536, -8.675], [-1.347, -4.166, -8.669], [-3.766, -0.784, -8.504], [-2.612, -9.412, -8.484], [-5.057, -6.32, -8.28], [-2.509, -4.519, -6.943], [-3.795, -5.348, -6.926], [-5.042, -7.962, -6.901], [-5.047, -4.475, -6.898], [-6.284, -5.342, -6.9], [-2.522, -7.999, -6.903], [-3.765, -8.837, -6.892], [-2.522, -0.938, -6.89], [-6.314, -8.836, -6.883], [-5.026, -0.941, -6.882], [-1.256, -1.75, -6.876], [-3.775, -1.775, -6.861], [-1.257, -2.692, -5.68], [-2.51, -3.574, -5.683], [-3.784, -9.786, -5.676], [-5.041, -10.658, -5.681], [-2.522, -10.657, -5.676], [-6.298, -9.785, -5.674], [-3.775, -2.712, -5.674], [-5.039, -3.563, -5.659], [-2.52, -7.098, -5.654], [-3.779, -6.231, -5.657], [-5.039, -7.102, -5.643], [-6.296, -6.239, -5.654], [-5.032, -0.893, -4.415], [-1.261, -1.786, -4.41], [-2.519, -0.893, -4.412], [-3.778, -5.337, -4.4], [-2.518, -4.455, -4.408], [-3.774, -1.786, -4.41], [-5.04, -4.455, -4.4], [-6.292, -8.896, -4.402], [-5.035, -8.01, -4.4], [-2.519, -8.008, -4.398], [-3.778, -8.898, -4.4], [-1.263, -5.339, -4.396], [0.0, 0.0, -3.147], [-1.259, -2.67, -3.147], [-2.518, -7.121, -3.147], [-3.777, -9.792, -3.147], [-2.518, 0.0, -3.147], [-3.777, -2.67, -3.147], [-5.036, -7.121, -3.147], [-6.294, -9.792, -3.147], [-5.036, -3.561, -3.147], [-6.294, -6.231, -3.147], [-2.518, -3.561, -3.147], [-3.777, -6.231, -3.147], [-6.294, -8.902, -1.888], [-5.036, -0.89, -1.888], [-1.259, -5.341, -1.888], [-2.518, -8.011, -1.888], [-3.777, -8.902, -1.888], [-2.518, -0.89, -1.888], [-3.777, -5.341, -1.888], [-5.036, -8.011, -1.888], [-3.777, -1.78, -1.888], [-5.036, -4.451, -1.888], [-1.259, -1.78, -1.888], [-2.518, -4.451, -1.888], [-5.036, -7.121, -0.629], [-6.294, -9.792, -0.629], [-5.036, -3.561, -0.629], [-6.294, -6.231, -0.629], [-2.518, -7.121, -0.629], [-3.777, -9.792, -0.629], [-2.518, -3.561, -0.629], [-3.777, -6.231, -0.629], [-2.518, 0.0, -0.629], [-3.777, -2.67, -0.629], [0.0, 0.0, -0.629], [-1.259, -2.67, -0.629], [-3.777, -5.341, 0.629], [-5.036, -8.011, 0.629], [-3.777, -1.78, 0.629], [-5.036, -4.451, 0.629], [-6.294, -5.341, 0.629], [-2.518, -8.011, 0.629], [-1.259, -1.78, 0.629], [-2.518, -4.451, 0.629], [-3.777, -8.902, 0.629], [-2.518, -0.89, 0.629], [-6.294, -8.902, 0.629], [-5.036, -0.89, 0.629], [-2.518, -3.561, 1.888], [-3.777, -6.231, 1.888], [-2.518, 0.0, 1.888], [-3.777, -2.67, 1.888], [-5.036, -3.561, 1.888], [-6.294, -6.231, 1.888], [0.0, 0.0, 1.888], [-1.259, -2.67, 1.888], [-2.518, -7.121, 1.888], [-3.777, -9.792, 1.888], [-5.036, -7.121, 1.888], [-6.294, -9.792, 1.888], [-1.259, -1.78, 3.147], [-2.518, -4.451, 3.147], [-3.777, -8.902, 3.147], [-2.518, -0.89, 3.147], [-3.777, -1.78, 3.147], [-5.036, -4.451, 3.147], [-6.294, -8.902, 3.147], [-5.036, -0.89, 3.147], [-1.259, -5.341, 3.147], [-2.518, -8.011, 3.147], [-3.777, -5.341, 3.147], [-5.036, -8.011, 3.147], [-6.295, -9.793, 4.401], [-5.032, -7.122, 4.402], [-2.518, -10.681, 4.401], [-3.778, -9.792, 4.399], [-2.521, -7.12, 4.403], [-6.295, -6.232, 4.403], [-3.776, -6.225, 4.409], [-3.777, -2.669, 4.409], [-5.037, -10.677, 4.41], [-1.257, -2.669, 4.408], [-2.516, -3.56, 4.42], [-5.036, -3.563, 4.415], [-5.034, -8.031, 5.658], [-2.518, -8.029, 5.644], [-6.294, -8.892, 5.658], [-5.038, -0.886, 5.667], [-3.778, -8.904, 5.66], [-1.267, -1.745, 5.676], [-1.26, -5.348, 5.681], [-3.784, -1.763, 5.679], [-5.033, -4.48, 5.677], [-3.771, -5.346, 5.687], [-2.517, -4.474, 5.692], [-2.531, -0.876, 5.685], [-1.262, -2.682, 6.86], [-3.785, -2.706, 6.873], [-5.048, -3.514, 6.882], [-6.279, -6.304, 6.886], [-2.518, -3.51, 6.894], [-3.791, -6.296, 6.897], [-5.034, -7.131, 6.906], [-2.513, -10.65, 6.902], [-6.308, -9.792, 6.903], [-2.518, -7.167, 6.902], [-3.765, -9.782, 6.931], [-5.047, -10.608, 6.945], [-2.505, -8.805, 8.277], [-4.945, -5.704, 8.482], [-1.273, -3.656, 8.509], [-3.695, -0.262, 8.679], [-1.193, -0.906, 8.676], [-2.444, -6.082, 8.885], [-4.992, -8.432, 8.9], [-3.782, -3.132, 9.071], [-4.962, -1.354, 10.878], [-6.207, -6.788, 10.936], [-2.424, -9.295, 10.913], [-1.175, -3.974, 11.08], [-2.527, -0.811, 11.503], [-3.622, -3.379, 11.804], [-4.874, -8.761, 11.719], [-3.814, -6.209, 11.622], [-5.175, -4.815, 13.387], [-6.469, -10.182, 13.29], [-5.097, -2.014, 13.495], [-6.351, -7.417, 13.514], [-2.653, -4.289, 14.078], [-3.931, -9.639, 14.054], [-2.577, -1.541, 14.122], [-3.81, -6.875, 14.185], [-4.049, -2.867, 15.857], [-5.281, -8.199, 15.923], [-3.923, -0.098, 15.989], [-5.201, -5.449, 15.964], [-1.505, -2.321, 16.53], [-2.758, -7.724, 16.548], [-3.904, -10.24, 16.754], [-2.681, -4.926, 16.656], [-2.976, -0.972, 18.33], [-4.233, -6.358, 18.238]]}, "structure_relaxed_in_r2scan": {"lattice_angstrom": [[-5.035, 0.0, 0.0], [-2.518, -10.682, 0.0], [-2.681, -5.585, 29.907]], "species": ["Zr", "Zr", "Zr", "Zr", "Ni", "Ni", "Zr", "Zr", "Zr", "Zr", "Ni", "Ni", "Ni", "Ni", "C", "C", "C", "C", "C", "C", "C", "C", "C", "C", "C", "C", "C", "C", "C", "C", "C", "C", "C", "C", "C", "C", "C", "C", "C", "C", "C", "C", "C", "C", "C", "C", "C", "C", "C", "C", "C", "C", "C", "C", "C", "C", "C", "C", "C", "C", "C", "C", "C", "C", "C", "C", "C", "C", "C", "C", "C", "C", "C", "C", "C", "C", "C", "C", "C", "C", "C", "C", "C", "C", "C", "C", "C", "C", "C", "C", "C", "C", "C", "C", "C", "C", "C", "C", "C", "C", "C", "C", "C", "C", "C", "C", "C", "C", "C", "C", "C", "C", "C", "C", "C", "C", "C", "C", "C", "C", "C", "C", "C", "C", "C", "C", "C", "C", "C", "C", "C", "C", "C", "C", "C", "C", "C", "C", "C", "C", "C", "C", "C", "C", "C", "C", "C", "C", "C", "C", "C", "C", "C", "C", "C", "C", "C", "C", "Ni", "Ni", "Ni", "Ni", "Zr", "Zr", "Zr", "Zr", "Ni", "Ni", "Zr", "Zr", "Zr", "Ni", "Ni", "Zr", "Ni", "Ni", "Zr", "Zr", "Zr", "Zr", "Ni", "Ni", "Ni", "Ni", "Zr", "Zr", "Zr", "Zr", "Ni", "Ni", "Ni", "Ni"], "cartesian_positions_angstrom": [[-3.743, -8.716, -11.481], [-2.524, -3.432, -11.415], [-3.909, -0.333, -11.075], [-5.146, -5.684, -10.928], [-6.339, -8.188, -10.818], [-5.08, -2.947, -10.848], [-1.242, -1.356, -9.038], [-2.546, -6.694, -8.83], [-5.141, -9.193, -8.798], [-3.872, -3.646, -8.642], [-1.348, -4.187, -8.748], [-3.718, -0.958, -8.611], [-2.653, -9.661, -8.462], [-5.06, -6.459, -8.349], [-2.487, -4.551, -6.953], [-3.793, -5.367, -6.94], [-5.033, -7.987, -6.919], [-5.048, -4.496, -6.874], [-6.264, -5.375, -6.901], [-2.515, -7.987, -6.898], [-3.739, -8.842, -6.896], [-2.525, -0.931, -6.878], [-6.323, -8.843, -6.879], [-5.035, -0.914, -6.863], [-1.254, -1.743, -6.874], [-3.783, -1.754, -6.861], [-1.258, -2.694, -5.685], [-2.509, -3.583, -5.704], [-3.778, -9.78, -5.68], [-5.038, -10.649, -5.693], [-2.519, -10.646, -5.68], [-6.294, -9.778, -5.672], [-3.774, -2.714, -5.684], [-5.037, -3.571, -5.668], [-2.517, -7.104, -5.642], [-3.774, -6.24, -5.656], [-5.026, -7.124, -5.651], [-6.287, -6.26, -5.65], [-5.034, -0.891, -4.416], [-1.262, -1.782, -4.415], [-2.52, -0.888, -4.418], [-3.776, -5.34, -4.406], [-2.514, -4.458, -4.415], [-3.773, -1.784, -4.418], [-5.036, -4.455, -4.398], [-6.294, -8.898, -4.4], [-5.033, -8.017, -4.398], [-2.518, -8.012, -4.398], [-3.775, -8.9, -4.404], [-1.256, -5.342, -4.403], [0.0, 0.0, -3.147], [-1.259, -2.67, -3.147], [-2.518, -7.121, -3.147], [-3.777, -9.792, -3.147], [-2.518, 0.0, -3.147], [-3.777, -2.67, -3.147], [-5.036, -7.121, -3.147], [-6.294, -9.792, -3.147], [-5.036, -3.561, -3.147], [-6.294, -6.231, -3.147], [-2.518, -3.561, -3.147], [-3.777, -6.231, -3.147], [-6.294, -8.902, -1.888], [-5.036, -0.89, -1.888], [-1.259, -5.341, -1.888], [-2.518, -8.011, -1.888], [-3.777, -8.902, -1.888], [-2.518, -0.89, -1.888], [-3.777, -5.341, -1.888], [-5.036, -8.011, -1.888], [-3.777, -1.78, -1.888], [-5.036, -4.451, -1.888], [-1.259, -1.78, -1.888], [-2.518, -4.451, -1.888], [-5.036, -7.121, -0.629], [-6.294, -9.792, -0.629], [-5.036, -3.561, -0.629], [-6.294, -6.231, -0.629], [-2.518, -7.121, -0.629], [-3.777, -9.792, -0.629], [-2.518, -3.561, -0.629], [-3.777, -6.231, -0.629], [-2.518, 0.0, -0.629], [-3.777, -2.67, -0.629], [0.0, 0.0, -0.629], [-1.259, -2.67, -0.629], [-3.777, -5.341, 0.629], [-5.036, -8.011, 0.629], [-3.777, -1.78, 0.629], [-5.036, -4.451, 0.629], [-6.294, -5.341, 0.629], [-2.518, -8.011, 0.629], [-1.259, -1.78, 0.629], [-2.518, -4.451, 0.629], [-3.777, -8.902, 0.629], [-2.518, -0.89, 0.629], [-6.294, -8.902, 0.629], [-5.036, -0.89, 0.629], [-2.518, -3.561, 1.888], [-3.777, -6.231, 1.888], [-2.518, 0.0, 1.888], [-3.777, -2.67, 1.888], [-5.036, -3.561, 1.888], [-6.294, -6.231, 1.888], [0.0, 0.0, 1.888], [-1.259, -2.67, 1.888], [-2.518, -7.121, 1.888], [-3.777, -9.792, 1.888], [-5.036, -7.121, 1.888], [-6.294, -9.792, 1.888], [-1.259, -1.78, 3.147], [-2.518, -4.451, 3.147], [-3.777, -8.902, 3.147], [-2.518, -0.89, 3.147], [-3.777, -1.78, 3.147], [-5.036, -4.451, 3.147], [-6.294, -8.902, 3.147], [-5.036, -0.89, 3.147], [-1.259, -5.341, 3.147], [-2.518, -8.011, 3.147], [-3.777, -5.341, 3.147], [-5.036, -8.011, 3.147], [-6.299, -9.791, 4.406], [-5.036, -7.123, 4.395], [-2.516, -10.682, 4.402], [-3.775, -9.795, 4.406], [-2.52, -7.116, 4.397], [-6.295, -6.236, 4.399], [-3.778, -6.236, 4.399], [-3.774, -2.667, 4.414], [-5.039, -10.676, 4.416], [-1.261, -2.668, 4.419], [-2.517, -3.562, 4.418], [-5.036, -3.56, 4.414], [-5.04, -8.025, 5.64], [-2.527, -8.006, 5.652], [-6.302, -8.871, 5.655], [-5.031, -0.885, 5.673], [-3.781, -8.889, 5.654], [-1.258, -1.744, 5.691], [-1.258, -5.358, 5.67], [-3.778, -1.763, 5.688], [-5.033, -4.487, 5.672], [-3.775, -5.356, 5.673], [-2.515, -4.487, 5.692], [-2.525, -0.874, 5.704], [-1.248, -2.709, 6.865], [-3.778, -2.716, 6.87], [-5.028, -3.56, 6.874], [-6.266, -6.289, 6.883], [-2.51, -3.524, 6.885], [-3.82, -6.284, 6.899], [-5.039, -7.15, 6.889], [-2.504, -10.636, 6.876], [-6.32, -9.764, 6.902], [-2.525, -7.143, 6.928], [-3.762, -9.764, 6.936], [-5.063, -10.589, 6.942], [-2.52, -8.647, 8.353], [-4.904, -5.339, 8.411], [-1.36, -3.412, 8.654], [-3.71, -0.17, 8.74], [-1.18, -0.742, 8.666], [-2.418, -5.867, 8.778], [-5.024, -8.359, 8.84], [-3.816, -3.008, 9.038], [-5.012, -1.393, 10.872], [-6.274, -6.834, 10.839], [-2.429, -9.338, 10.938], [-1.169, -4.004, 11.1], [-2.534, -0.901, 11.438], [-3.642, -3.457, 11.781], [-4.926, -8.835, 11.682], [-3.831, -6.297, 11.489], [-5.14, -4.937, 13.326], [-6.444, -10.296, 13.242], [-5.071, -2.123, 13.492], [-6.308, -7.507, 13.454], [-2.627, -4.425, 14.024], [-3.898, -9.756, 13.996], [-2.561, -1.656, 14.05], [-3.79, -6.984, 14.073], [-3.957, -2.927, 15.85], [-5.183, -8.255, 15.876], [-3.841, -0.155, 15.924], [-5.126, -5.487, 15.899], [-1.436, -2.406, 16.467], [-2.673, -7.792, 16.434], [-3.815, -10.298, 16.682], [-2.613, -4.983, 16.597], [-2.81, -1.082, 18.244], [-4.112, -6.465, 18.145]]}}], "run_times": ["structure search with the learned potential PET-MAD, 4 runs (192 to 241 atoms): 693 to 1,077 s each on 16 vCPUs (AMD EPYC, Intel Xeon).", "r²SCAN relaxation in our DFT code, 4 runs (192 to 241 atoms): 380 to 1,058 s each on 16 vCPUs (AMD EPYC, Intel Xeon).", "r²SCAN single point in our DFT code (192 atoms): 829 s on 16 vCPUs (AMD EPYC).", "r²SCAN single point in our DFT code, 3 runs (192 to 241 atoms): 173 to 209 s each on 16 vCPUs (AMD EPYC)."]}